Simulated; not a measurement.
{"material": "amorphous Fe₇₃B₂₂C₅", "nominal_atomic_percent": {"B": 22.0, "C": 5.0, "Fe": 73.0}, "how_its_cells_were_made": "The learned potential PET-OMat-S 1.0 cooled 4 melts of about 100 atoms (starting temperature 2200 to 2500 K) at 60 to 68 K/ps, with its pressure corrected to DFT's, to 45% of their starting temperature, and then to 300 K in a few ps. VASP, in r²SCAN at one k-point, with collinear spin from a ferromagnetic start, then relaxed each glass's atoms and volume at 0 K. So fast a quench leaves more disorder than a real glass has, and the composition may really crystallise or unmix.", "cell": "Number 1 of 4. One cell's values scatter about the glass's.", "atoms_in_the_cell": {"B": 22, "C": 5, "Fe": 73}, "structure": {"method": "A learned potential's quench, relaxed in r²SCAN by VASP.", "cubic_cell_side_angstrom": 10.027, "positions_angstrom": {"B": [[1.09, 0.17, 4.12], [6.32, 4.31, 0.24], [5.07, 1.11, 1.24], [8.93, 9.95, 5.96], [3.04, 2.82, 9.45], [4.56, 9.43, 3.92], [7.51, 0.93, 1.63], [4.74, 6.77, 2.16], [8.47, 1.66, 8.76], [4.34, 1.15, 4.53], [0.61, 3.09, 2.47], [2.66, 9.13, 1.28], [7.8, 2.39, 4.51], [7.61, 0.77, 5.23], [5.49, 1.47, 7.8], [0.61, 5.16, 7.31], [5.83, 4.2, 6.24], [6.18, 5.96, 3.02], [1.99, 5.61, 0.15], [8.35, 6.97, 5.66], [0.07, 8.39, 9.27], [2.52, 9.92, 7.58]], "C": [[4.42, 6.67, 8.47], [7.09, 6.77, 8.74], [3.55, 4.15, 3.07], [2.61, 2.84, 6.39], [9.24, 5.73, 2.44]], "Fe": [[0.14, 4.68, 1.04], [8.14, 6.93, 3.48], [2.34, 6.96, 5.37], [1.38, 8.23, 7.38], [2.41, 4.77, 6.2], [6.3, 2.63, 1.8], [0.11, 5.89, 5.49], [1.75, 4.2, 3.81], [2.24, 1.9, 4.65], [3.73, 7.24, 0.28], [5.5, 9.87, 5.8], [4.25, 3.33, 7.55], [4.13, 3.4, 5.03], [8.76, 1.9, 6.67], [8.46, 5.8, 7.39], [6.54, 6.0, 5.2], [9.84, 1.88, 4.42], [0.21, 6.31, 8.98], [1.42, 7.55, 0.66], [6.12, 2.16, 5.86], [6.34, 6.65, 0.84], [6.0, 5.25, 8.31], [2.49, 6.27, 8.14], [6.91, 3.03, 8.09], [9.39, 3.65, 8.36], [8.7, 2.4, 2.4], [3.02, 0.31, 2.99], [8.06, 8.29, 9.27], [8.69, 9.91, 3.18], [8.08, 5.38, 9.71], [0.49, 2.25, 0.13], [0.8, 6.47, 3.2], [3.86, 8.29, 7.43], [6.43, 3.89, 3.89], [7.63, 4.82, 1.95], [5.67, 8.37, 9.17], [4.7, 7.75, 5.22], [3.04, 1.22, 0.75], [9.29, 4.27, 3.79], [3.99, 4.9, 9.64], [2.44, 3.55, 1.32], [9.71, 0.19, 8.25], [6.63, 0.72, 9.72], [1.63, 9.78, 9.61], [0.97, 1.13, 2.23], [7.99, 2.89, 0.24], [6.53, 7.59, 7.02], [2.79, 5.77, 2.04], [4.17, 2.37, 2.79], [9.23, 0.17, 0.61], [8.0, 4.04, 5.92], [0.9, 8.79, 2.63], [9.15, 7.3, 1.21], [9.08, 8.21, 7.12], [4.18, 0.3, 8.89], [4.78, 9.16, 1.32], [6.29, 0.79, 3.45], [1.64, 4.13, 8.82], [4.47, 5.81, 6.66], [0.61, 3.35, 6.19], [1.87, 1.82, 8.06], [7.19, 8.9, 1.45], [4.26, 5.7, 4.05], [7.49, 8.72, 5.06], [5.97, 8.05, 3.29], [7.25, 0.12, 7.46], [5.08, 2.66, 9.81], [0.88, 0.4, 6.24], [3.72, 1.22, 6.58], [4.99, 4.66, 1.84], [3.2, 7.91, 2.98], [2.82, 9.4, 5.27], [0.07, 8.36, 4.91]]}}, "density": {"method": "The volume that VASP's r²SCAN gave after the learned potential's quench.", "known_error": "Against 31 measured amorphous metals it was 3% high on average, and its root-mean-square error in a change was 9%.", "g_per_cm3": 7.21}}